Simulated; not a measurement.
{"formula": "Bi2Mg4O9", "space_group": "P-3c1", "property": "point defect", "of": {"defect": "Sn on Bi's site"}, "method": {"name": "r²SCAN supercell at one k-point, searched from several starting structures in PBEsol, corrected for its size, and set against HSE06's band edges", "program": "VASP 6.6.1, with our DFT code for the band edges and the permittivity, and pydefect 0.10.1 for the correction", "known_error": "Twenty-four acceptors' levels were 0.26 eV from measured ones on average, and mostly too deep, and localised holes were up to 0.8 eV too deep; formation energies were 0.5 eV off for Schottky and Frenkel pairs, nearly all in halides, and a like calculation of neutral oxygen vacancies was 0.8 eV off."}, "notes": ["Charges from +1 to −1 were calculated, in a supercell of 120 atoms whose images lie 10.6 Å apart. There, at one mean-value k-point, away from Γ, VASP relaxed twelve defect structures with PBEsol, and then, with r²SCAN, the best at each charge that the defect held. A relaxation stops, often at its first step in the second functional, once it is predicted to gain under 4 meV more in the first or 8 meV in the second, and that gain is counted. One that runs out of steps may have up to 50 meV left. The size correction (after Kumagai and Oba) uses a static permittivity of 9.8 to 13.7 by axis.", "Only the nearest neighbours are listed, so longer bonds may be left out. In such a compound of Bi, HSE06's gap may be too wide as well as too narrow, and the levels' depths err with it. The edges' error also passes into the formation energies of charged states, and of those with a shallow or localised carrier.", "The remaining notes are on the crystal's structure and ground state.", "The gap in r²SCAN is typically 20 to 30% too narrow, by our tests."], "caution": "Some of these results are doubtful; see the notes after them.", "structure": {"cell": {"a": 5.287, "c": 14.23}, "sites": [["Bi", "4c", 0, 0, 0.1406], ["Mg", "4d", "1/3", "2/3", 0.0166], ["Mg", "4d", "1/3", "2/3", 0.3124], ["O", "6f", 0.2966, 0, 0.25], ["O", "12g", 0.0298, 0.3704, 0.9163]], "relaxed_in": "r²SCAN", "starting_structure": "a calculated one from the Alexandria database"}, "values": {"host_band_gap_eV": 2.85, "stable_charges": [0, -1], "further_charges_may_be_stable": true, "transition_levels": [{"charges": "0/-1", "above_valence_band_eV": 1.24, "below_conduction_band_eV": 1.61, "kind": "hole localised at the defect"}], "formation_energy_with_fermi_level_at_valence_band_top_eV": {"+1": 1.89, "0": 1.67, "-1": 2.91}, "formation_energy_with_fermi_level_in_mid_gap_eV": 1.49, "growth_for_these_energies": {"chemical_potentials_from_elements_at_0_K_eV": {"Sn": -5.49, "Bi": -3.09}, "in_equilibrium_with": ["solid MgO from the Materials Project", "solid Bi₄O₇ from the Materials Project", "solid Bi₂Sn₂O₇ from OQMD"]}, "unpaired_electrons": {"0": 1, "-1": 0}, "capture_of_a_carrier": {"charge_before": 0, "captures": "electron", "zero_phonon_line_eV": 1.6, "relaxation_energy_eV": 0.77, "mean_phonon_energy_meV": 52, "huang_rhys_factor": 14.9, "classical_barrier_to_nonradiative_capture_eV": 0.23, "emission_peak_if_radiative_eV": 0.84, "emission_width_at_300_K_eV": 0.54}}, "ground_state": {"method": "r²SCAN", "program": "our DFT code", "energy_above_hull_meV_per_atom": 0, "magnetic_order": "none"}, "notes_on_the_results": {"notes": ["Aligned by the mean electrostatic potential, HSE06's valence-band top lies 0.82 eV below r²SCAN's, and its conduction-band bottom 0.22 eV above r²SCAN's, whose gap is 1.81 eV with the supercell's settings. These values leave out spin–orbit coupling, which widens the ground state's gap by 0.04 eV. Unless it is said below, a deep level stays put while those edges move, so its depth changes by that edge's shift.", "At the level (0/−1) the hole is localised on a single O (one with 3 Mg and 1 Sn neighbours). Its energy is taken from the orbital that it empties, in the distorted cell with that orbital filled, since r²SCAN would spread it out, and moves with the valence-band top from r²SCAN to HSE06. It isn't known whether the defect can turn positive, since no starting structure put a second hole into the first one's distortion.", "At a charge of −1, it has 6 O at 2.02 to 2.21 Å, where Bi had 6 O at 2.05 to 2.21 Å. At a charge of 0 the defect has the localised hole. 76% of its orbital is on one O. The O's bond to Sn, of 2.02 Å, lengthens by 0.07 Å, and its 3 bonds to Mg, of 2.03 to 2.13 Å, lengthen by between 0.08 and 0.16 Å.", "At a charge of +1 it or the atoms near it can rearrange, but the best such structure that was found misses being stable by 0.22 eV where it comes nearest: it has 5 O at 1.93 to 2.26 Å, where Bi had 6 O at 2.05 to 2.21 Å (of which 1 O is now 2.66 Å away), and lies 0.5 Å off the site, and one O atom has moved 1.4 Å off its site, and two O have formed a bond of 1.51 Å.", "By these energies the crystal can't form from O₂ at 1000 K and 1 bar (−1.10 eV for O), so the growth that needs the least of that gas is taken, whether or not it is the best.", "At a charge of 0 the defect can capture an electron from the conduction-band bottom, which frees 1.60 eV. The atoms then move, by 2.1 amu^½ Å in mass-weighted distance, and give 0.77 eV to phonons, so the emission peaks at 0.84 eV. Of that relaxation, 0.20 eV is the correction for the cell's size, mostly for the ions' polarisation beyond it. The motion and its forces are only those within the cell. By the forces that set off that motion, the phonons' mean energy is 52 meV, and so the Huang–Rhys factor is 15. That makes the band 0.47 eV wide at half its height in the cold, and 0.54 eV at 300 K. The two states' parabolas cross 0.23 eV up, which is the classical barrier to capture without light. Any error in HSE06's gap passes into these energies. Stiff modes rule the phonons' mean energy, so the Huang–Rhys factor is a lower bound. In our tests in GaN, this method's emission peaks were 0.15 to 0.9 eV too low.", "By this method a hole also traps itself in the perfect crystal, by 0.44 eV, so no more than the rest of its depth binds it to the defect."]}, "run_times": {"this_property": ["Our DFT code, HSE06 single point with band energies (30 atoms, 36 k-points, bands at 1 k-point): 78 s on 16 vCPUs (AMD EPYC).", "Our DFT code, r²SCAN single point with band energies (30 atoms, 72 k-points, bands at 4 k-points): 20 s on 4 vCPUs (AMD EPYC).", "Our DFT code, r²SCAN DFPT Γ-point phonons, permittivity and Born charges with their ground state (30 atoms, 50 k-points, further k-points of its own for the field's response): 2.0 min on 16 vCPUs (AMD EPYC).", "pydefect, finite-size charge corrections, 19 runs: 2 to 4 s each on 4 vCPUs, summing to 48 s.", "Its runs, timed or not, include those on the perfect crystal, and any on an element, but not those behind its hull of competing phases."]}}